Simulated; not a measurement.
{"molecule": "Si(vinyl)F3", "what": "The cross section and rate for the ionisation of trifluoro(vinyl)silane by electrons, with its polarisability, in the gas", "formula": "C2H3F3Si", "ligands": {"vinyl": "vinyl"}, "about": "Each species is calculated as one molecule in vacuum, in its lowest form found. Molecules are chosen to fill series, and some have never been made.", "series": ["The ions of SiF3X, in the gas", "The ions of Si(vinyl)X3, in the gas", "The ions of Si(vinyl)₄₋ₙFₙ, in the gas", "The ions of Si(vinyl)Fₙ, in the gas"], "method": {"structure": "The lowest form found of the neutral, a singlet, from starts that the learned potential OrbMol-v2 proposed. It was relaxed in ωB97X-D3(BJ), in PySCF.", "cross_section": "The binary-encounter-Bethe (BEB) model of Kim and Rudd (Phys. Rev. A 50, 3954), a formula with no fitted constant, on the binding and kinetic energies of Hartree–Fock orbitals from PySCF 2.15.1. Those are in def2-TZVP. The level with the largest share (100%) of the orbital that ωB97X-D3(BJ)'s ion lacks is moved to ωB97M-V's vertical ionisation energy, as is any that lies above that, and the others keep Hartree–Fock's energies, which are often too deep. The rates depend strongly on those levels, so they're rougher than the peak. It's the total over all the ions that a collision gives, but leaves out excitation followed by autoionisation. Orbitals of like energies are listed together. Atoms beyond Ne have that basis uncontracted, and SBKJC core potentials, after Huo and Kim (Chem. Phys. Lett. 319, 576). Ionisation from those cores is left out.", "on_G₀W₀'s_levels": "The same sum, on ωB97X-D3(BJ)'s orbitals in that basis, with their binding energies from PySCF's G₀W₀ (density-fitted, by analytic continuation), and with no level moved. Each estimates a band of the photoelectron spectrum, without spin–orbit coupling, though beyond about 20 eV a real band often breaks up into satellites. Levels that DFT puts deeper than 40 eV only keep DFT's energies, and are marked so. A level's make-up is Löwdin's, in the free atoms' orbitals.", "dipole_and_polarisability": "ωB97M-V without its VV10 term, in PySCF, with all electrons in x2c-TZVPPall and diffuse functions. The polarisability is the electronic part alone, from the dipole in small static fields."}, "checks_against_measurements": ["On 13 measured peak cross sections of main-group molecules (etchants, CO2 and halides of Si, Ga, Ge and Sn), BEB on Hartree–Fock's levels is off by a mean of 1.54 Å² (20.6%), and it misses the limits that were set beforehand (20% in values, 50% in their differences, and 85% of those with the right sign). Its mean signed error is -9.8%, and its largest is 3.71 Å². Its differences between related molecules are 38% off, and 10 of the 11 that are clearly not zero have the right sign. On those 13, BEB on G₀W₀'s levels is off by 22.7%, and misses the limits too. On 7 more (alcohols, oxides of nitrogen and C2H2), which are too few to judge, the two are off by 12.5% and 20.6%, or 16.1% and 19.5% with a rough value for SiMe4.", "The rates, and the cross sections away from the peak, aren't checked.", "On 240 measured photoelectron bands up to 20 eV, of 50 small closed-shell molecules with no metal (matched in order), G₀W₀ is off by a mean of 0.24 eV (1.6%) and at most 1.0 eV, which passes the limit of 3% that was set beforehand. On 58 measured first bands of closed shells, many with heavy atoms, G₀W₀ is off by a mean of 0.15 eV (1.3%) and at most 0.5 eV, which passes the limit of 3% that was set beforehand. Radicals' aren't checked.", "On 16 measured polarisabilities (of hydrides, halides, three metallocenes and OsO4), ωB97M-V is off by a mean of 0.31 Å³ (3.6%), which passes the limit of 6% that was set beforehand, as do its trends. It had no case like this one, so this counts as unchecked."], "vertical_ionisation_energy_eV": {"ωB97M-V": 11.29, "PBE0-D3(BJ)": 11.27, "r²SCAN-D4": 11.19, "B2GP-PLYP-D3(BJ)": 11.34, "CCSD(T)": 11.53}, "Hartree–Fock_orbitals_[binding_eV,kinetic_eV,electrons]": [[11.3, 26.9, 2, "moved to the ionisation energy"], [13.7, 35.1, 2], [16.4, 39.2, 2], [17.6, 88.3, 2], [17.7, 52.3, 2], [18.0, 85.3, 2], [18.3, 71.1, 2], [18.8, 80.6, 4], [19.6, 63.3, 2], [20.2, 76.8, 4], [21.6, 54.2, 2], [22.9, 48.2, 2], [29.1, 40.4, 2], [43.8, 102.5, 6], [306.4, 435.9, 4], [715.9, 1013.4, 6]], "BEB_cross_section_Å²": {"12 eV": 0.0755, "15 eV": 0.481, "20 eV": 1.55, "30 eV": 4.43, "50 eV": 7.46, "70 eV": 8.58, "100 eV": 8.93, "200 eV": 7.82, "500 eV": 4.97, "1000 eV": 3.12}, "its_peak": {"eV": 98, "Å²": 8.94}, "BEB_rate_coefficient_for_Maxwellian_electrons_m³_per_s": {"kT = 2 eV": {"value": 6.9e-17, "with_the_methods'_highest_and_lowest_ionisation_energies": [6.2e-17, 7.3e-17]}, "kT = 3 eV": {"value": 7.3e-16, "with_the_methods'_highest_and_lowest_ionisation_energies": [6.8e-16, 7.5e-16]}, "kT = 5 eV": {"value": 6.3e-15, "with_the_methods'_highest_and_lowest_ionisation_energies": [6e-15, 6.4e-15]}, "kT = 10 eV": {"value": 4.3e-14, "with_the_methods'_highest_and_lowest_ionisation_energies": [4.2e-14, 4.3e-14]}}, "on_G₀W₀'s_levels": {"G₀W₀_levels_[binding_eV,kinetic_eV,electrons,make-up]": [[11.4, 30.0, 2, "94% C 2p"], [12.9, 39.3, 2, "51% C 2p, 25% H 1s"], [15.2, 45.5, 2, "54% C 2p, 21% H 1s"], [15.5, 90.4, 2, "100% F 2p"], [16.0, 83.8, 4, "93% F 2p"], [16.7, 55.8, 2, "49% F 2p, 34% C 2p"], [16.7, 80.0, 4, "94% F 2p"], [17.7, 55.0, 2, "54% F 2p, 27% C 2p"], [18.2, 68.5, 2, "74% F 2p"], [18.2, 77.8, 2, "89% F 2p"], [19.7, 58.9, 2, "52% F 2p"], [20.7, 41.6, 2, "24% C 2s, 22% C 2p"], [25.3, 41.1, 2, "65% C 2s"], [37.7, 105.7, 4, "88% F 2s"], [38.4, 96.9, 2, "82% F 2s"], [280.3, 435.4, 4, "99% C 1s", "DFT's"], [674.1, 1012.8, 6, "100% F 1s", "DFT's"]], "BEB_cross_section_Å²": {"12 eV": 0.0537, "15 eV": 0.492, "20 eV": 2.06, "30 eV": 5.41, "50 eV": 8.72, "70 eV": 9.89, "100 eV": 10.2, "200 eV": 8.84, "500 eV": 5.58, "1000 eV": 3.48}, "its_peak": {"eV": 95, "Å²": 10.2}, "BEB_rate_coefficient_for_Maxwellian_electrons_m³_per_s": {"kT = 2 eV": 7.6e-17, "kT = 3 eV": 8.6e-16, "kT = 5 eV": 7.7e-15, "kT = 10 eV": 5.2e-14}, "agreement": "Its first level, at 11.45 eV, is 1% above ωB97M-V's vertical ionisation energy. Its peak is 14% above that on Hartree–Fock's levels, and its rate at kT = 3 eV is 18% above theirs."}, "in_ωB97M-V": {"dipole_moment_D": 2.62, "mean_polarisability_Å³": 6.94}, "atoms_in_ωB97X-D3(BJ)_Å": "Si 0.000 0.000 0.000; C -2.336 0.033 -1.475; C -1.791 -0.221 -0.288; H -3.399 -0.097 -1.658; H -1.741 0.381 -2.314; H -2.426 -0.568 0.524; F 0.295 1.038 1.159; F 0.710 0.530 -1.313; F 0.709 -1.353 0.417", "run_times": ["ωB97X-D3(BJ) relaxations of a neutral species, with its vibrations, and its single points in four functionals and with spin–orbit coupling, and its ions at that structure, its Hartree–Fock orbitals and its dipole in small fields, in PySCF (9 atoms): 360 s on 4 vCPUs (AMD EPYC).", "ωB97X-D3(BJ) single points of a neutral and its cation, with the neutral's Hartree–Fock orbitals and G0W0 levels, in PySCF (9 atoms): 57 s on 4 vCPUs (Intel Xeon)."]}